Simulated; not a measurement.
{"formula": "NH4LiBeF4", "space_group": "Pna2_1", "property": "Seebeck coefficient against doping and temperature", "of": {"carriers": "holes"}, "method": {"name": "Boltzmann equation at a constant relaxation time, on r²SCAN's bands with spin–orbit coupling", "program": "The DFT code and BoltzTraP2 26.3.1", "known_error": "In our only tests with gaps over 1 eV in r²SCAN, on three oxides and TiCoSb, whose gaps reach 2.2 eV, it fell short of all 14 measured coefficients, typically by a third. Our checks add no k-points between the lines that a note describes, so a value can occasionally be off by several times what they show, above all where many bands cross near an edge, as in a supercell."}, "notes": ["Each mass is that of one parabolic band with as many holes and the same conductivity or Seebeck coefficient.", "The values without an axis are for grains of all orientations side by side.", "While one sign of carrier conducts, the coefficient depends on how the relaxation time changes with energy, and not on its length. The second set of values has scattering in proportion to the density of states, which in doped crystals missed measurements by more, nearly always falling short, and sometimes had the wrong sign.", "Doping only moves the Fermi level in the static crystal's bands, which is crude at 10²¹ per cm³. Phonon drag and polarons are left out, and whether the crystal can be so doped or so heated isn't calculated.", "The remaining notes are on the crystal's structure and ground state.", "The gap in r²SCAN is typically 20 to 30% too narrow, by our tests."], "caution": "Some of these results are doubtful; see the notes after them.", "structure": {"cell": {"a": 8.693, "b": 8.954, "c": 5.108}, "sites": [["Li", "4a", 0.1906, 0.0856, 0], ["Be", "4a", 0.201, 0.9148, 0.5002], ["N", "4a", 0.0029, 0.7338, 0.0108], ["H", "4a", 0.002, 0.2321, 0.3202], ["H", "4a", 0.0103, 0.8254, 0.1298], ["H", "4a", 0.0953, 0.3245, 0.559], ["H", "4a", 0.0988, 0.6681, 0.0414], ["F", "4a", 0.0218, 0.909, 0.4978], ["F", "4a", 0.2395, 0.2698, 0.1224], ["F", "4a", 0.2421, 0.4322, 0.7123], ["F", "4a", 0.2454, 0.5529, 0.1609]], "relaxed_in": "r²SCAN", "starting_structure": "a calculated one from the Materials Cloud three-dimensional crystals database, as copied in the data set Massive Atomic Diversity"}, "values": {"net_doping_per_cm3": [1e+18, 1e+19, 1e+20, 1e+21], "seebeck_coefficient_microvolt_per_K": {"300 K": [798, 600, 402, 206], "600 K": [846, 648, 449, 250], "900 K": [868, 669, 471, 271]}, "seebeck_coefficient_with_scattering_by_density_of_states_microvolt_per_K": {"300 K": [759, 561, 363, 175], "600 K": [835, 636, 438, 241], "900 K": [862, 663, 465, 265]}, "seebeck_coefficient_by_axis_microvolt_per_K": {"a": {"300 K": [809, 611, 412, 216], "600 K": [850, 651, 453, 253], "900 K": [866, 667, 469, 268]}, "b": {"300 K": [731, 532, 334, 133], "600 K": [801, 602, 404, 207], "900 K": [856, 658, 460, 264]}, "c": {"300 K": [777, 579, 380, 181], "600 K": [840, 641, 443, 246], "900 K": [899, 701, 503, 307]}}, "conductivity_over_relaxation_time_1e18_per_ohm_m_s": {"300 K": [0.0015, 0.015, 0.15, 1.3], "600 K": [0.00091, 0.0091, 0.09, 0.86], "900 K": [0.00064, 0.0064, 0.064, 0.61]}, "conductivity_over_relaxation_time_by_axis_1e18_per_ohm_m_s": {"a": {"300 K": [0.0036, 0.036, 0.36, 3.4], "600 K": [0.0024, 0.024, 0.23, 2.2], "900 K": [0.0017, 0.017, 0.17, 1.6]}, "b": {"300 K": [0.00046, 0.0046, 0.044, 0.34], "600 K": [0.00017, 0.0017, 0.017, 0.15], "900 K": [0.00011, 0.0011, 0.011, 0.098]}, "c": {"300 K": [0.00036, 0.0036, 0.036, 0.32], "600 K": [0.00019, 0.0019, 0.019, 0.18], "900 K": [0.00014, 0.0014, 0.014, 0.14]}}, "fermi_level_below_the_valence_band_top_eV": {"300 K": [-0.19, -0.13, -0.07, -0.01], "600 K": [-0.43, -0.31, -0.19, -0.07], "900 K": [-0.68, -0.51, -0.33, -0.14]}, "conductivity_mass_in_electron_masses": {"300 K": [19, 19, 19, 21], "600 K": [31, 31, 31, 33], "900 K": [44, 44, 44, 46]}, "seebeck_mass_in_electron_masses": {"300 K": [11, 11, 11, 10], "600 K": [7.7, 7.7, 7.6, 7.3], "900 K": [6.1, 6.0, 6.0, 5.8]}, "highest_power_factor_over_relaxation_time_1e10_W_per_m_K2_s": {"300 K": 5.7, "600 K": 5.3, "900 K": 4.5}, "doping_at_that_power_factor_per_cm3": {"300 K": 1e+21, "600 K": 1e+21, "900 K": 1e+21}, "seebeck_coefficient_at_that_power_factor_microvolt_per_K": {"300 K": 206, "600 K": 250, "900 K": 271}, "gap_of_these_bands_eV": 7.65}, "ground_state": {"method": "r²SCAN", "program": "dft", "energy_above_hull_meV_per_atom": 0, "magnetic_order": "none"}, "notes_on_the_results": {"notes": ["The holes are so heavy that they may hop rather than move in bands, which the calculation assumes.", "The bands have a gap of 7.65 eV, against a gap of 7.65 eV without spin–orbit coupling.", "Within 0.3 eV of their top, the valence bands have maxima at Γ (one valley), at the zone-boundary point k = (0, 0.5, 0) (one valley, 0.03 eV lower), at the zone-boundary point k = (0.5, 0.5, 0) (one valley, in one spin–orbit branch, 0.10 eV lower), at the zone-boundary point k = (0.5, 0, 0) (one valley, 0.11 eV lower) and further off at other points. Here k is in the reciprocal axes of the conventional cell. Valleys with a barrier of under 15 meV between them count as one. Where the coupling parts the spins, a valley that is named for a point may lie beside it. Where two bands cross, the interpolation can make the crossing look like a valley.", "The sums count the calculated bands' states within 1.2 eV of the band edges, with BoltzTraP2's limit on the Fermi function's argument (fd._FD_XMAX) set to 60. For the second set, our script finds the mean squared velocity at each energy in bins of 0.005 meV, on up to eight randomly shifted k-meshes.", "BoltzTraP2 interpolated the bands from 220 k-points that symmetry leaves distinct, and misses further points near the edges by about 1 meV. The crystal's lattice planes lie up to 9.0 Å apart, so each k-point near a band edge was put on a line of 12 across the zone, at right angles to those planes. As a check, the sums were repeated with lines of half as many, and with a Fourier series that is smoother from one line to the next, each time with other random shifts. That changes the given tables of Seebeck coefficients and conductivities by 4% or less, with a coefficient's size taken as at least 86 μV/K and at most 500.", "The highest power factor is sought among the dopings of 10¹⁷ to 10²¹ per cm³ that give the coefficient the carriers' own sign, and leave the Fermi level within 0.5 eV of the gap. At 300, 600 and 900 K it is still rising at one of those limits."]}, "run_times": {"this_property": ["r²SCAN+SOC single point with band energies, 3 runs (44 atoms, 24 k-points): from 42 s (bands at 17 k-points) to 99 s (bands at 53 k-points) on 16 vCPUs (Intel Xeon), summing to 3.1 min.", "r²SCAN+SOC single point with band energies (44 atoms, 24 k-points, bands at 156 k-points): 6.9 min on 16 vCPUs (Intel Xeon).", "BoltzTraP2, band interpolation and Boltzmann transport, 3 runs (44 atoms, 58 bands): from 43 s to 78 s (both of those: 220 irreducible k-points) on 4 vCPUs (AMD EPYC), summing to 2.9 min.", "BoltzTraP2, band interpolation and search for valleys (44 atoms, 58 bands, 70 irreducible k-points): 3 s on 4 vCPUs (AMD EPYC).", "Together these used 2.8 vCPU-hours."]}}